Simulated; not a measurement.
{"subject": "Si₃Ge with As on 1.04% of the Si sites (3.8×10²⁰ cm⁻³)", "series": ["Dopants on 1.04% of the Si sites of Si₃Ge (3.8×10²⁰ cm⁻³)", "As on Si in Si₃Ge"], "host": {"name": "Si₃Ge", "space_group": "P-4m2", "conventional_vectors_ang": {"a": [0.0, -3.886, 0.0], "b": [3.886, 0.0, 0.0], "c": [0.0, 0.0, 5.493]}, "about": "Its lattice was relaxed beforehand in our DFT code, with r²SCAN. It's an ordered model of an alloy whose real crystals are usually disordered.", "conduction_edge_at": "M", "valence_edge_at": "Γ"}, "cell": {"about": "One neutral dopant in a periodic cell with the undoped lattice, so the dopants form an ordered array, all of them substitutional, with no pairs, clusters or compensating defects. It doesn't show whether so much can be dissolved, or how much of it would be active in a real sample. In particular, one neutral dopant can't form a negative DX centre by taking another's electron.", "formula": "Ge32Si95As", "nearest_dopants_apart_ang": 15.5, "vectors_ang": [[7.771, 7.771, 10.985], [7.771, -7.771, -10.985], [-7.771, 7.771, -10.985]]}, "structure": {"method": "r²SCAN in VASP 6.6.1 (our patched build), on a k-mesh of 3×3×3, through Γ, with our own optimiser. PBEsol first relaxed 12 starts with no symmetry in a cell of 64 atoms: the dopant on each of the 2 distinct sites, and on the best one or two, with its neighbours moved out or in, with a bond broken in either of two ways, and shaken. r²SCAN then relaxed the lowest few there, each with the symmetry that it nearly had, and the best once more with no symmetry and a bond stretched. The lowest, and up to three others that might be lower at this concentration, were then relaxed in this cell. A form with less symmetry is taken only if it's lower by about 0.03 eV. In r²SCAN, a dopant whose valence differs from the replaced atom's began with a moment, and unless one is given lost it, or was lower without it. A hybrid's own relaxation, which wasn't run, might trap a carrier that this leaves free.", "site": "Si 2g, beside 2 Si and 2 Ge", "point_group": "mm2", "keeps_the_site's_symmetry": true, "dopant's_move_ang": 0.0, "bonds_ang": ["Si 2.427", "Si 2.427", "Ge 2.488", "Ge 2.488"], "the_replaced_atom's_bonds_ang": ["Si 2.362", "Si 2.362", "Ge 2.396", "Ge 2.396"], "atoms_near_the_dopant_ang": ["As 0.000 0.000 0.000", "Si 1.995 0.000 1.383", "Si -1.995 0.000 1.383", "Ge 0.000 -2.019 -1.455", "Ge 0.000 2.018 -1.454", "Si 1.938 -1.959 2.693", "Si -1.938 1.958 2.693", "Si 1.938 1.958 2.693", "Si -1.938 -1.958 2.693", "Si 3.897 0.000 -0.012", "Si -3.897 0.000 -0.012", "Si 0.000 3.905 0.022", "Si 0.000 -3.905 0.022", "Si -1.967 1.938 -2.822", "Si 1.967 -1.938 -2.822", "Si 1.967 1.938 -2.822", "Si -1.967 -1.938 -2.822"], "other_forms": [{"energy_over_it_eV": 0.05, "site": "Si 1c, beside 4 Si", "point_group": "-42m", "keeps_the_site's_symmetry": true, "dopant's_move_ang": 0.0, "bonds_ang": ["Si 2.432", "Si 2.432", "Si 2.432", "Si 2.432"]}], "notes": ["Another site or form lies close, and the other methods might prefer it."]}, "lattice_strain": {"method": "r²SCAN in VASP 6.6.1 (our patched build): the doped cell's stress, less the undoped cell's and corrected for the plane waves' cutoff and the forces left on its atoms, over the host's stiffness. This is the strain that would free the cell, to first order, averaged over the dopant's orientations. It includes the free carriers' own effect. The bands below are at the undoped lattice, and the gap's further change is the undoped host's under this strain, in r²SCAN.", "known_error": "Against measured lattices, for 17 dopants in Si, Ge, diamond, GaAs, GaSb and two oxides, the median error in the strain over the dopants' density was 0.25 Å³, or 9%, with every sign right, which passed our check. In those oxides, Nb's in SrTiO₃ was 1% too large, and Sn's in In₂O₃ 37% too small. It has no layered host. ", "mean_linear_strain_percent": 0.009, "by_axis_percent": {"across c": -0.029, "along c": 0.083}, "linear_strain_over_the_dopants'_density_ang3": 0.23, "gap's_further_change_eV": -0.006}, "bands": {"method": "Each method is a self-consistent run in VASP 6.6.1 (our patched build) on the structure above, with a Gaussian smearing of 0.08 eV and no spin–orbit coupling. Our own script unfolds its orbitals by projecting them on the host's Bloch states. A doped cell's band edge is where most of the weight of the host's edge state has gone, so the dopant's own states may lie in the gap beyond it. Where the dopant splits degenerate states, an edge or valley is the mean of those that fold onto one k-point of the cell. Changes are from the same cell with no dopant, and an edge's own shift is against the mean potential at the cores of the host's atoms beyond the dopant's neighbours. A share on an atom is that of the weight within all the atoms' spheres. Carriers count as free where over half of their orbital (or 35%, if that gives a whole number of them) lies on the host's few states nearest the edge, or nearly all on its nearest dozen, and the edge itself holds some. Two filled orbitals that share one such state evenly count as one. The plane waves reach 330 eV, with the PAW files As_GW, Ge_GW and Si_GW. The undoped host's Fermi surface for that many carriers comes from fine k-meshes of its primitive cell, in the same method, at 0 K, and gives the rigid bands' values. The unfolded band's shift and slope at 2 pairs of k-points then give the values with the dopant, and those with the same carriers in a uniform background in its place. Those points lie away from the array's Bragg planes, on HSE06's surface for the nearest of 0.5, 1, 2 or 3 carriers in the cell. An ordered array also slows an orbital just by mixing in the host's states that it folds nearby, as a random alloy wouldn't. So the slope is divided by that which the same mixture of up to 14 of the nearest would have in the rigid bands. The Fermi level and the edges keep the array's repulsion between those states, except among nearly level ones, whose mean is taken. The optical mass is ne²/ε₀ωp², with ωp unscreened, so a measured plasma edge lies lower by about √ε∞. It has no enhancement by phonons. None of these functionals has the carriers' dynamical screening, which narrows a real doped crystal's gap, and only the hybrid has part of their exchange. The array folds host states near the conduction edge onto each other, and the dopant's self-consistent potential mixes them. The scattering potential is the root-mean-square matrix element between those that first become nearly level, about 0.21 eV from the edge and 0.57 Å⁻¹ apart, times the cell's volume. Where a second band is nearly level at the same wavevector, the mean includes the element with it too, which may be zero by symmetry. In the Born approximation the rate of scattering between them goes as its square. It isn't a mobility, and says nothing of scattering between other states. It's left out where the dopant mixes them strongly with further levels.", "known_error": "The masses missed our check against measured plasma energies: for 10 pairs of host and dopant, HSE06's median error was 32%, and the meta-GGAs' 19 to 34%. In HSE06, Mo in In₂O₃ got no mass, and counts as a miss. P in Ge was within 1%, Sn in In₂O₃ about 10% too light, C in GaAs 45% too heavy, and Nb in SrTiO₃ 65% too light. Two labs' masses for Al in ZnO themselves differ by a factor of 1.8. The rise of the absorption edge, or of the Fermi level over the valence edge, missed our check: for 10 donors in oxides and GaN, HSE06's was always above the measured one, by a median of 0.24 eV, or 82%, and the meta-GGAs' by 0.23 to 0.29 eV. It had the right order in 39 of the 41 pairs of one lab's samples that differ by over 0.05 eV. The gap's narrowing by carriers missed our check: for Si in β-Ga₂O₃ and Zn in GaAs, HSE06 gave only about 12% of that inferred from measurements, and the meta-GGAs about 5%. In our tests on F in ZnO and Al in Si, a cutoff of 620 eV with finer grids moved the meta-GGAs' change of gap, Fermi level and mass by at most 1%. For Al in 54 atoms of Si, a finer k-mesh moved HSE06's by 3%, 1% and under 1%. The array's shape matters. For 147 dopants in two shapes of cell, scaled to one concentration, r²SCAN's change of gap differed by a median of 0.012 eV (28% of it), and for one in ten by over 0.04 eV, or more than its own size. Between two shapes of cell, for 120 donors and acceptors in r²SCAN, the dopant's effect on the Fermi level differed by a median of 0.006 eV (2% of its depth), and for one in ten by over 0.04 eV (9%). Its effect on the mass differed by under 4% of the mass for nine in ten. ", "HSE06, a screened hybrid": {"k_mesh": "2×2×2, shifted off Γ", "spin": "It was run without spin.", "outcome": "Each dopant gives 1 free electron to the host's conduction band, or 3.8×10²⁰ cm⁻³.", "undoped_gap_eV": 0.905, "gap_change_eV": -0.019, "conduction_edge": {"shift_eV": -0.042, "weight_kept_percent": 99, "on_the_dopant_percent": 1.1}, "valence_edge": {"shift_eV": -0.023, "weight_kept_percent": 99, "on_the_dopant_percent": 0.6}, "next_valleys": [{"band": "conduction", "at": "0.33 of the way from Γ to Z", "from_the_edge_when_undoped_eV": 0.18, "change_eV": -0.012}], "free_electrons": {"with_the_dopant": {"fermi_level_above_the_conduction_edge_eV": 0.29, "fermi_level_above_the_valence_edge_eV": 1.176, "optical_mass_in_electron_masses": 0.425, "unscreened_plasma_energy_eV": 1.11}, "undoped_in_a_uniform_background": {"gap_change_eV": -0.017, "fermi_level_above_the_conduction_edge_eV": 0.301, "optical_mass_in_electron_masses": 0.417, "unscreened_plasma_energy_eV": 1.12}, "undoped_with_rigid_bands": {"fermi_level_above_the_conduction_edge_eV": 0.297, "optical_mass_in_electron_masses": 0.42, "optical_mass_by_axis": {"across c": 0.468, "along c": 0.349}, "unscreened_plasma_energy_eV": 1.11, "states_at_the_fermi_level_per_eV_cm3": 3e+21}}, "band_at_the_fermi_surface": {"slope_over_the_undoped_band's": 0.99, "at_each_pair_of_k_points": [0.99, 0.98], "with_only_the_seven_nearest_put_down_to_the_array": 0.99, "with_the_array's_own_slowing": 0.96, "weight_kept_percent": 94, "on_the_dopant_percent": 2.7, "mostly_in_its_shell": "s", "on_the_replaced_atom_when_undoped_percent": 0.7}, "scattering_potential_for_electrons_eV_ang3": 18.0}, "r²SCAN, a meta-GGA": {"k_mesh": "4×4×4, shifted off Γ", "spin": "It was run without spin.", "outcome": "Each dopant gives 1 free electron to the host's conduction band, or 3.8×10²⁰ cm⁻³.", "undoped_gap_eV": 0.553, "gap_change_eV": -0.004, "conduction_edge": {"shift_eV": -0.028, "weight_kept_percent": 99, "on_the_dopant_percent": 1.1}, "valence_edge": {"shift_eV": -0.025, "weight_kept_percent": 99, "on_the_dopant_percent": 0.7}, "next_valleys": [{"band": "conduction", "at": "0.33 of the way from Γ to Z", "from_the_edge_when_undoped_eV": 0.189, "change_eV": -0.01}], "free_electrons": {"with_the_dopant": {"fermi_level_above_the_conduction_edge_eV": 0.287, "fermi_level_above_the_valence_edge_eV": 0.836, "optical_mass_in_electron_masses": 0.44, "unscreened_plasma_energy_eV": 1.09}, "undoped_in_a_uniform_background": {"gap_change_eV": 0.0, "fermi_level_above_the_conduction_edge_eV": 0.298, "optical_mass_in_electron_masses": 0.431, "unscreened_plasma_energy_eV": 1.1}, "undoped_with_rigid_bands": {"fermi_level_above_the_conduction_edge_eV": 0.299, "optical_mass_in_electron_masses": 0.43, "optical_mass_by_axis": {"across c": 0.476, "along c": 0.361}, "unscreened_plasma_energy_eV": 1.1, "states_at_the_fermi_level_per_eV_cm3": 3.1e+21}, "rigid_bands'_change_with_spin_orbit_coupling": {"fermi_level's_depth_eV": -0.001, "optical_mass_percent": 0}}, "band_at_the_fermi_surface": {"slope_over_the_undoped_band's": 0.98, "at_each_pair_of_k_points": [0.98, 0.98], "with_only_the_seven_nearest_put_down_to_the_array": 0.98, "with_the_array's_own_slowing": 0.95, "weight_kept_percent": 94, "on_the_dopant_percent": 2.8, "mostly_in_its_shell": "s", "on_the_replaced_atom_when_undoped_percent": 0.7}, "scattering_potential_for_electrons_eV_ang3": 18.0}, "TASK, a meta-GGA made for band gaps": {"k_mesh": "4×4×4, shifted off Γ", "spin": "It was run without spin.", "outcome": "Each dopant gives 1 free electron to the host's conduction band, or 3.8×10²⁰ cm⁻³.", "undoped_gap_eV": 0.757, "gap_change_eV": -0.016, "conduction_edge": {"shift_eV": -0.043, "weight_kept_percent": 99, "on_the_dopant_percent": 1.2}, "valence_edge": {"shift_eV": -0.027, "weight_kept_percent": 99, "on_the_dopant_percent": 0.7}, "next_valleys": [{"band": "conduction", "at": "0.33 of the way from Γ to Z", "from_the_edge_when_undoped_eV": 0.254, "change_eV": -0.004}], "free_electrons": {"with_the_dopant": {"fermi_level_above_the_conduction_edge_eV": 0.338, "fermi_level_above_the_valence_edge_eV": 1.079, "optical_mass_in_electron_masses": 0.44, "unscreened_plasma_energy_eV": 1.09}, "undoped_in_a_uniform_background": {"gap_change_eV": -0.014, "fermi_level_above_the_conduction_edge_eV": 0.35, "optical_mass_in_electron_masses": 0.43, "unscreened_plasma_energy_eV": 1.1}, "undoped_with_rigid_bands": {"fermi_level_above_the_conduction_edge_eV": 0.347, "optical_mass_in_electron_masses": 0.431, "optical_mass_by_axis": {"across c": 0.493, "along c": 0.344}, "unscreened_plasma_energy_eV": 1.1, "states_at_the_fermi_level_per_eV_cm3": 2.8e+21}}, "band_at_the_fermi_surface": {"slope_over_the_undoped_band's": 0.98, "at_each_pair_of_k_points": [0.99, 0.98], "with_only_the_seven_nearest_put_down_to_the_array": 0.98, "with_the_array's_own_slowing": 0.96, "weight_kept_percent": 95, "on_the_dopant_percent": 2.7, "mostly_in_its_shell": "s", "on_the_replaced_atom_when_undoped_percent": 0.7}, "scattering_potential_for_electrons_eV_ang3": 19.0}, "LAK, a meta-GGA made for gaps and bonding": {"k_mesh": "4×4×4, shifted off Γ", "spin": "It was run without spin.", "outcome": "Each dopant gives 1 free electron to the host's conduction band, or 3.8×10²⁰ cm⁻³.", "undoped_gap_eV": 0.928, "gap_change_eV": -0.006, "conduction_edge": {"shift_eV": -0.03, "weight_kept_percent": 99, "on_the_dopant_percent": 1.3}, "valence_edge": {"shift_eV": -0.025, "weight_kept_percent": 99, "on_the_dopant_percent": 0.6}, "next_valleys": [{"band": "conduction", "at": "0.33 of the way from Γ to Z", "from_the_edge_when_undoped_eV": 0.156, "change_eV": -0.011}], "free_electrons": {"with_the_dopant": {"fermi_level_above_the_conduction_edge_eV": 0.254, "fermi_level_above_the_valence_edge_eV": 1.177, "optical_mass_in_electron_masses": 0.45, "unscreened_plasma_energy_eV": 1.07}, "undoped_in_a_uniform_background": {"gap_change_eV": 0.003, "fermi_level_above_the_conduction_edge_eV": 0.266, "optical_mass_in_electron_masses": 0.438, "unscreened_plasma_energy_eV": 1.09}, "undoped_with_rigid_bands": {"fermi_level_above_the_conduction_edge_eV": 0.268, "optical_mass_in_electron_masses": 0.438, "optical_mass_by_axis": {"across c": 0.484, "along c": 0.367}, "unscreened_plasma_energy_eV": 1.09, "states_at_the_fermi_level_per_eV_cm3": 3.2e+21}}, "band_at_the_fermi_surface": {"slope_over_the_undoped_band's": 0.97, "at_each_pair_of_k_points": [0.98, 0.97], "with_only_the_seven_nearest_put_down_to_the_array": 0.97, "with_the_array's_own_slowing": 0.94, "weight_kept_percent": 92, "on_the_dopant_percent": 3.4, "mostly_in_its_shell": "s", "on_the_replaced_atom_when_undoped_percent": 0.7}, "scattering_potential_for_electrons_eV_ang3": 19.0}, "agreement": "The methods agree on the number of free carriers. At the undoped lattice the gap narrows in HSE06 and TASK, and changes by no more than 0.01 eV in r²SCAN and LAK. Against the rigid bands', the optical mass changes by no more than 8% in HSE06, r²SCAN, TASK and LAK."}, "run_times": ["PBEsol relaxation of a doped cell in VASP, 12 runs (64 atoms): 219 to 383 s each on 8 vCPUs (AMD EPYC, Intel Xeon).", "r²SCAN relaxation of a doped cell in VASP, 4 runs (64 to 128 atoms): 487 to 1,023 s each on 32 vCPUs (AMD EPYC, Intel Xeon).", "r²SCAN relaxation of a doped cell in VASP (64 atoms): 641 s on 16 vCPUs (AMD EPYC).", "r²SCAN bands of the doped cell in VASP (128 atoms): 2,065 s on 32 vCPUs (AMD EPYC).", "r²SCAN stress of the doped cell in VASP (128 atoms): 2,519 s on 32 vCPUs (AMD EPYC).", "r²SCAN stress of the undoped cell in VASP (128 atoms): 2,917 s on 32 vCPUs (AMD EPYC).", "r²SCAN bands of the undoped cell in VASP (128 atoms): 1,447 s on 32 vCPUs (AMD EPYC).", "r²SCAN bands of the undoped cell with carriers in a uniform background in VASP (128 atoms): 1,881 s on 32 vCPUs (AMD EPYC).", "TASK bands of the doped cell in VASP (128 atoms): 1,958 s on 32 vCPUs (AMD EPYC).", "TASK bands of the undoped cell in VASP (128 atoms): 2,123 s on 32 vCPUs (AMD EPYC).", "TASK bands of the undoped cell with carriers in a uniform background in VASP (128 atoms): 1,611 s on 32 vCPUs (AMD EPYC).", "LAK bands of the doped cell in VASP (128 atoms): 2,038 s on 32 vCPUs (AMD EPYC).", "LAK bands of the undoped cell in VASP (128 atoms): 1,514 s on 32 vCPUs (AMD EPYC).", "LAK bands of the undoped cell with carriers in a uniform background in VASP (128 atoms): 1,284 s on 32 vCPUs (AMD EPYC).", "HSE06 bands of the doped cell in VASP (128 atoms): 12,663 s on 32 vCPUs (AMD EPYC).", "HSE06 bands of the undoped cell in VASP (128 atoms): 10,335 s on 32 vCPUs (AMD EPYC).", "HSE06 bands of the undoped cell with carriers in a uniform background in VASP (128 atoms): 11,330 s on 32 vCPUs (AMD EPYC)."]}